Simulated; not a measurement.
{"formula": "Zn2SiO4", "space_group": "I-42d", "property": "point defect", "of": {"defect": "interstitial Si"}, "method": {"name": "r²SCAN supercell at one k-point, searched from several starting structures in PBEsol, relaxed in VASP, given its energies by single points in our DFT code, corrected for its size, and set against HSE06's band edges", "program": "VASP 6.6.1 for the supercells' structures, with our DFT code for their energies, our DFT code for the band edges and the permittivity, and pydefect 0.10.1 for the correction", "known_error": "This sort of defect wasn't checked systematically, but donors' levels deeper than 0.1 eV were 0.4 eV from measured ones on average, and anion vacancies' 0.6 eV; formation energies were 0.5 eV off for Schottky and Frenkel pairs, nearly all in halides, and a like calculation of neutral oxygen vacancies was 0.8 eV off. All those tests but the oxygen vacancies' had VASP's energies for the supercells, and not our DFT code's. The cells weren't relaxed again in our DFT code, which would usually change the energies only slightly."}, "notes": ["Charges from +4 to 0 were calculated, in a supercell of 56 atoms whose images lie 9.5 Å apart. There, at one mean-value k-point, away from Γ, VASP relaxed 45 defect structures with PBEsol, and then, with r²SCAN, the best at each charge that the defect held. A relaxation stops, often at its first step in the second functional, once it is predicted to gain under 4 meV more in the first or 8 meV in the second, and that gain is counted. One that runs out of steps may have up to 50 meV left. The size correction (after Kumagai and Oba) uses a static permittivity of 8.8 to 9.0 by axis.", "Each charge's spin was chosen in PBEsol, at a k-point that splits degenerate levels, so a higher one may be the true one.", "The remaining notes are on the crystal's structure and ground state.", "The measured crystal that matches it was made under high pressure, and may be only metastable at normal pressure.", "A real form can lie above another if it is made at high pressure or temperature. DFT can also misrank two forms, as r²SCAN puts rutile above anatase, and hcp Co above bcc.", "The gap in r²SCAN is typically 20 to 30% too narrow, by our tests."], "caution": "Some of these results are doubtful; see the notes after them.", "structure": {"cell": {"a": 7.013, "c": 6.441}, "sites": [["Zn", "8d", 0.3438, 0.25, 0.125], ["Si", "4a", 0, 0, 0], ["O", "16e", 0.0151, 0.693, 0.3921]], "relaxed_in": "r²SCAN", "starting_structure": "a measured one from the Crystallography Open Database"}, "values": {"host_band_gap_eV": 4.74, "stable_charges": null, "transition_levels": [{"charges": "+4/+3", "above_valence_band_eV": null, "below_conduction_band_eV": null}, {"charges": "+3/+2", "above_valence_band_eV": null, "below_conduction_band_eV": null}, {"charges": "+2/0", "above_valence_band_eV": null, "below_conduction_band_eV": null}], "formation_energy_with_fermi_level_at_valence_band_top_eV": {"+4": null, "+3": null, "+2": -1.08, "+1": null, "0": 7.15}, "formation_energy_with_fermi_level_in_mid_gap_eV": null, "growth_for_these_energies": {"favours_the_defect": "most", "chemical_potentials_from_elements_at_0_K_eV": {"Si": -2.4}, "in_equilibrium_with": ["elemental Zn", "solid SiO₂ from the Materials Project"]}, "opposite_growth": {"chemical_potentials_from_elements_at_0_K_eV": {"Si": -6.99}, "in_equilibrium_with": ["O₂ gas at 1000 K and 1 bar", "solid ZnO from the Materials Project"], "adds_to_formation_energy_eV": 4.59}, "unpaired_electrons": {"+4": 0, "+3": 1, "+2": 0, "0": 0}}, "ground_state": {"method": "r²SCAN", "program": "our DFT code", "energy_above_hull_meV_per_atom": 16, "magnetic_order": "none"}, "notes_on_the_results": {"notes": ["Aligned by the mean electrostatic potential, HSE06's valence-band top lies 0.94 eV below r²SCAN's, and its conduction-band bottom 0.39 eV above r²SCAN's, whose gap is 3.41 eV with the supercell's settings. Unless it is said below, a deep level stays put while those edges move, so its depth changes by that edge's shift.", "The formation energies and levels are from single points in our DFT code with r²SCAN, at the same k-point, on the structures that VASP relaxed: the perfect cell's and the defect's at charges of +4, +3, +2, +1 and 0, and also as the trapped electron distorts it. The elements' energies are our DFT code's too, as the chemical potentials are. The structures, the spins, the orbitals that decide which states count and the relaxation that follows a capture are VASP's. So are r²SCAN's own gap and band edges above.", "At a charge of +2, it has 4 O at 1.73 to 1.80 Å, and one Zn atom has moved 2.8 Å away from it. At a charge of +4, it has 4 O at 1.66 Å, and one Zn atom has moved 2.8 Å away from it. At a charge of 0, it has 2 O at 1.75 Å, and one Zn atom has moved 0.9 Å away from it. At a charge of +3 the defect has the localised electron. 35% of its orbital is on one Zn, with 19% in all on two O nearby. The Zn's 4 bonds to O, of 1.92 to 2.12 Å, lengthen by between 0.02 and 0.19 Å. The Zn moves 0.22 Å relative to those neighbours.", "From its element at 0 K, whatever else that would form, it costs 2.40 eV less.", "At a charge of +4 at least one starting structure didn't settle, or rearranged the whole cell, and is left out. No run was made at a negative charge, since the search stops where PBEsol shows no level of the defect's own for more electrons, so such a state isn't ruled out. At charges of +4, +2 and 0, 14 of the structures began with this Si exchanged with a nearby Zn. Low-lying results were relaxed at neighbouring charges too. At least one of those runs didn't settle, or rearranged the whole cell, and is left out. The promising ones were relaxed with r²SCAN too, and were to count only where they lay over 0.05 eV below the best other structure. In VASP's runs with r²SCAN, those led to a lower structure than the rest of the search did, by 1.26 eV at +4 and 0.22 eV at +2. At +4 and +2 this Si has taken the place of one Zn, and lies 0.11 to 0.37 Å from that site. So the defect is there really Si on Zn's site, with an interstitial Zn 2.38 to 2.90 Å away. At +4 that Zn has 4 O at 1.92 to 2.12 Å. No barrier between the forms was calculated, so a higher one may persist, with other levels. With a shallow or a trapped carrier, the defect keeps the form that it has at the charge which binds that carrier. Not every stable charge has that form, and a level between two forms holds only in equilibrium, since the atoms have to change places. The distortions that might trap a carrier at +4 were sought only on the Si and the atoms nearest it, which needn't include the displaced Zn. Once this Si has the site of one Zn, and that atom lies about 3.4 Å away or more, the two are taken as separate defects, and aren't counted here. Those may together cost less.", "At a charge of +3 the electron is loosely trapped. In our tests such ones came out up to 1.1 eV deeper than in HSE06, so that charge's energy and levels aren't settled. That charge may be the lowest in mid-gap, so the energy there isn't settled.", "These numbers aren't settled, and are only for information. With the Fermi level at the valence-band top, the formation energy came out at −3.93 eV at a charge of +3. A localised carrier's energy is from an orbital of the distorted cell without it, and moves with its band edge from r²SCAN to HSE06. In mid-gap the formation energy came out at 2.70 eV.", "O₂ is taken as no richer than at 1000 K and 1 bar, and all else is at 0 K. With the Fermi level near enough to the valence-band top its energy is below zero, so it would form until it had pushed the Fermi level back.", "The size correction reaches 4.7 eV, so the energy at a charge of +4 and +2 is less sure. Only its likeliest places were calculated, so a lower one may have been missed. Only the nearest neighbours are listed, so longer bonds may be left out. HSE06 often makes so wide a gap too narrow, by a few tenths of an eV or, in the widest, by over 2 eV, so levels may lie further from one edge or both than is given, and one just inside the true gap may be missed. The edges' error also passes into the formation energies of charged states, and of those with a shallow or localised carrier.", "At some charges this defect may be lower with a carrier that traps itself beside it, since such a trap wasn't sought at every charge. So the values that this is likeliest to change aren't given, and the others are for the structures that were found.", "At one or more charges, the potentials at the distant atoms, on which the correction for the supercell's size is aligned, disagree among themselves. So that correction is unusually uncertain there, and the values that it's likeliest to spoil aren't given.", "The remaining notes are on the crystal's structure and ground state.", "The crystal lies 16 meV per atom above another structure of this formula, a measured one (COD 9007627) in space group R-3."]}, "run_times": {"this_property": ["Our DFT code, r²SCAN single point, 8 runs: from 8 s (14 atoms, 4×4×4 k-mesh) to 19 s (57 atoms, 1 k-point, spin-polarised, charged cell) on 4 vCPUs, summing to 92 s.", "Our DFT code, HSE06 single point with band energies (14 atoms, 32 k-points, bands at 1 k-point): 18 s on 16 vCPUs (AMD EPYC).", "Our DFT code, r²SCAN single point with band energies, 2 runs (14 atoms, 5×5×5 k-mesh): 9 s (bands at 14 k-points) and 11 s (bands at 4 k-points) on 4 vCPUs.", "Our DFT code, r²SCAN DFPT Γ-point phonons, permittivity and Born charges with their ground state (14 atoms, 4×4×4 k-mesh, further k-points of its own for the field's response): 22 s on 16 vCPUs (AMD EPYC).", "pydefect, finite-size charge corrections, 50 runs: 2 to 5 s each on 4 vCPUs, summing to 2.4 min.", "Its runs, timed or not, include those on the perfect crystal, and any on an element, but not those behind its hull of competing phases."]}}